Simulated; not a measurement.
{"formula": "Ge2TeSe", "space_group": "R3m", "property": "point defect", "of": {"defect": "Ga on Ge's site", "site": ["Ge", "3a", 0, 0, 0.17]}, "method": {"name": "DD-RSH-CAM supercell at one k-point, with the atoms held where r²SCAN+rVV10 left them after a search in PBEsol, and corrected for its size", "program": "VASP 6.6.1, with our DFT code for the band gap and the permittivities, and pydefect 0.10.1 for the correction", "known_error": "Seventeen donors' levels were 0.19 eV from measured ones on average, but the six deeper than 0.1 eV were 0.4 off and the worst 1.7."}, "notes": ["Only the nearest neighbours are listed, so longer bonds may be left out.", "A shallow level's depth isn't the hybrid's own, since the model takes its mass and permittivity from the study in r²SCAN.", "The remaining notes are on the crystal's structure and ground state.", "With spin–orbit coupling a gap in r²SCAN+rVV10 is usually too narrow, so it needn't be nearer the real one than the gap without."], "caution": "Some of these results are doubtful; see the notes after them.", "structure": {"cell": {"a": 3.941, "c": 23.933}, "sites": [["Ge", "3a", 0, 0, 0], ["Ge", "3a", 0, 0, 0.17], ["Te", "3a", 0, 0, 0.5681], ["Se", "3a", 0, 0, 0.3864]], "relaxed_in": "r²SCAN+rVV10", "starting_structure": "a calculated one from the Alexandria database"}, "values": {"host_band_gap_eV": 0.36, "stable_charges": [0, -1], "transition_levels": [{"charges": "0/-1", "above_valence_band_eV": 0.01, "below_conduction_band_eV": 0.35, "kind": "shallow acceptor"}]}, "ground_state": {"method": "r²SCAN+rVV10", "program": "our DFT code", "energy_above_hull_meV_per_atom": 85, "magnetic_order": "none"}, "notes_on_the_results": {"notes": ["Charges from +1 to −1 were calculated, in a supercell of 48 atoms whose images lie 11.4 Å apart. There, at one mean-value k-point, away from Γ, VASP relaxed nine defect structures with PBEsol, and then, with r²SCAN+rVV10, the best at each charge that the defect held. A relaxation stops, often at its first step in the second functional, once it is predicted to gain under 4 meV more in the first or 8 meV in the second, and that gain is counted. One that runs out of steps may have up to 50 meV left. The size correction (after Kumagai and Oba) uses a static permittivity of 16 to 26 by axis. Of two sites it is on the one that is lowest at a charge of −1, by 0.02 eV in PBEsol. Its other charges were started only there, and on another site its levels may differ.", "VASP then ran DD-RSH-CAM on two of the defect's structures and on the perfect cell, with the atoms held. Those are the states that were stable in r²SCAN or might become so, and the hybrid hasn't tested any other charge. The valence-band top is the perfect cell's highest level, moved by r²SCAN's step from its k-point to the true top, and the gap of 0.4 eV is DD-RSH-CAM's by our DFT code. These values leave out spin–orbit coupling, which narrows the ground state's gap by 0.14 eV. DD-RSH-CAM's share of exact exchange falls from 100% at short range to 6% at long range, which is the inverse of the crystal's electronic permittivity, and is half way between at 0.4 Å.", "As the Fermi level rises through the gap, the defect's charge goes from 0 to −1. (0/−1) is shallow: no deeper state of its hole was found, and a hydrogen-like model with a calculated band mass of 0.4 free-electron masses binds it by roughly 0.011 eV. No positive state was found to be stable in the gap.", "Counting from the valence-band top, the study from r²SCAN+rVV10's energies, in HSE06's gap of 0.5 eV, has (0/−1) shallow, about 0.011 eV from the valence-band top by a hydrogen-like model.", "At a charge of −1, it has 3 Te at 2.94 to 3.01 Å and 3 Se at 3.27 to 3.43 Å, where Ge had 3 Te at 2.75 Å and 1 Se at 3.61 Å, and lies 0.4 Å off the site.", "The remaining notes are on the crystal's structure and ground state.", "Another structure of this formula, one from the Materials Project in space group R-3m, whose strongest bonds, judged by their lengths, form a three-dimensional network, lies 11 meV per atom below the crystal.", "In r²SCAN+rVV10, a gap as narrow as this crystal's is often half the real one, or less."]}, "run_times": {"this_property": ["Our DFT code, r²SCAN DFPT permittivity and Born charges with their ground state (4 atoms, 256 k-points, 864-point k-mesh for the density and further k-points of its own for the field's response): 77 s on 4 vCPUs (AMD EPYC).", "Our DFT code, RPA@r²SCAN dielectric matrix at one q-point with its ground state (4 atoms, 4 k-points, 963 empty bands, 150 eV screening cutoff): 7 s on 16 vCPUs (AMD EPYC).", "Our DFT code, DD-RSH-CAM single point (4 atoms, 196 k-points): 42 s on 16 vCPUs (AMD EPYC).", "Our DFT code, DD-RSH-CAM's screened stand-in single point with band energies (4 atoms, 196 k-points, bands at 6 k-points): 98 s on 16 vCPUs (AMD EPYC).", "Our DFT code, r²SCAN single point, 2 runs (4 atoms): 5 s (100 k-points) and 7 s (432 k-points) on 4 vCPUs (AMD EPYC).", "Our DFT code, r²SCAN single point with band energies, 6 runs (4 atoms, 256 k-points): from 6 s (bands at 23 k-points) to 10 s (bands at 152 k-points) on 4 vCPUs (AMD EPYC), summing to 45 s.", "Our DFT code, HSE06 single point with band energies (4 atoms, 196 k-points, bands at 6 k-points): 80 s on 16 vCPUs (AMD EPYC).", "Our DFT code, r²SCAN DFPT Γ-point phonons, permittivity and Born charges with their ground state (4 atoms, 256 k-points, 864-point k-mesh for the density and further k-points of its own for the field's response): 37 s on 16 vCPUs (AMD EPYC).", "pydefect, finite-size charge corrections, 10 runs: 2 to 3 s each on 4 vCPUs (AMD EPYC), summing to 26 s.", "Its runs, timed or not, include those on the perfect crystal, and the semilocal search for the defect's structures."]}}